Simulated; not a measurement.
{"formula": "Pt5Al3", "space_group": "Pbam", "property": "core-level shift in X-ray photoemission", "of": {"line": "Al 2p", "reference": "aluminium, in space group 225"}, "method": {"name": "r²SCAN without spin–orbit coupling, with a core electron lifted to the Fermi level on one atom in a supercell of 64 atoms, and the valence electrons relaxed (ΔSCF). Our own script subtracts the reference crystal's result", "program": "VASP 6.6.1", "known_error": "In our tests on 43 lines of metals it missed the measured shifts by 0.3 eV on average, and Pd's and Pt's in intermetallics were about 0.6 too high."}, "notes": ["The sites of Al are numbered as the structure lists them, and a value without a site is the mean over its atoms.", "A positive shift is a higher binding energy than the reference's. The initial-state part is from the level's depth in the ground state, and the screening part is positive where the hole is screened less well than in the reference. Satellites, vibrations and surfaces are left out.", "The level's depth is from the crystal's own cell, and the screening part from two runs of the supercell with the same settings, with the hole and without. There the hole's atom is a species of its own, and the others may have softer PAW files.", "The reference was calculated at its measured structure."], "values": {"binding_energy_from_the_fermi_level_eV": 73.39, "binding_energy_shift_eV": 0.69, "initial_state_part_eV": 0.2, "screening_part_eV": 0.49, "binding_energy_from_the_fermi_level_by_site_eV": {"Al1": 73.08, "Al2": 73.55}, "binding_energy_shift_by_site_eV": {"Al1": 0.38, "Al2": 0.85}, "initial_state_part_by_site_eV": {"Al1": -0.17, "Al2": 0.38}, "screening_part_by_site_eV": {"Al1": 0.55, "Al2": 0.47}, "counted_from": "the Fermi level", "reference_counted_from": "the Fermi level"}, "structure": {"cell": {"a": 5.423, "b": 10.797, "c": 3.97}, "sites": [["Pt", "2a", 0, 0, 0], ["Pt", "4g", 0.0692, 0.2686, 0], ["Pt", "4h", 0.2076, 0.6073, 0.5], ["Al", "2c", 0, 0.5, 0], ["Al", "4h", 0.1834, 0.8606, 0.5]], "relaxed_in": "r²SCAN", "starting_structure": "a calculated one from the Materials Project"}, "ground_state": {"method": "r²SCAN", "program": "our DFT code", "energy_above_hull_meV_per_atom": 0, "magnetic_order": "none"}, "run_times": {"this_property": ["VASP, r²SCAN ground state with its core levels, 2 runs: 12 s (1 atom, 23×23×23 k-mesh) and 5.0 min (16 atoms, 378 k-points) on 16 vCPUs (AMD EPYC).", "VASP, r²SCAN ΔSCF core-level binding energy from a ground state and a core-hole run, 3 runs: from 77 s (27 atoms, 4×4×4 k-mesh) to 14 min (64 atoms, 36 k-points) on 16 vCPUs (AMD EPYC), summing to 23 min.", "Together these used 7.6 vCPU-hours.", "Its runs, timed or not, include those on its reference."]}}